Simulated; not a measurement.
{"formula": "Ag3Au4Zn2", "space_group": "C2/m", "property": "orbital make-up of the electronic states", "method": {"name": "r²SCAN, with Löwdin's projections of the states", "program": "our DFT code", "known_error": "In our tests on 61 crystals, our DFT code and VASP agreed within 0.05 eV on a centre and 1 point on a share nine times in ten, but another choice of orbitals often changes a share by 10 to 60% of itself, and typically moves a centre by 0.1 eV, or by 0.3 for an early metal's d and 0.7 for a metal's p."}, "notes": ["Our DFT code projects the states on free atoms' orbitals, made orthogonal by Löwdin's method, and our own script averages over energy, so counts and shares are approximate.", "A shell's centre is the mean energy of the middle 80% of its filled states, over all its element's atoms, and its marks are the means around their 10% and 90% points. Its count includes its share of the bonds, so a formally empty shell has one too.", "In our tests against measurement (in arXiv:1505.05245 and arXiv:2007.11150), r²SCAN put the d states of Zn and Cd 1.6 to 3.2 eV too high.", "Energies are from the Fermi level, and states are counted down to −12 eV, or −17 for Zn 3d. A shell may have gaps between its marks, so its centre is a mean and needn't be a level. Weight in a distant band can pull a mark far out, and the centre too.", "Densities of states are of both spins, and are converged to about 5%, except beside narrow peaks and in dips. Those at the Fermi level are averaged over about 0.1 eV, so beside a steep edge they take in its tail.", "These states are calculated without spin–orbit coupling, which would split Au 5d."], "caution": "Some of these results are doubtful; see the notes after them.", "structure": {"cell": {"a": 9.051, "b": 3.923, "c": 8.756, "beta": 105.19}, "sites": [["Ag", "2a", 0, 0, 0], ["Ag", "4i", 0.3366, 0, 0.4474], ["Au", "4i", 0.008, 0, 0.3242], ["Au", "4i", 0.3252, 0, 0.1145], ["Zn", "4i", 0.3289, 0, 0.7756]], "relaxed_in": "r²SCAN", "starting_structure": "a calculated one from the Alexandria database"}, "values": {"filled_shells": {"Ag 4d": {"electrons_per_atom": 9.9, "centre_eV": -4.88, "lower_mark_eV": -6.4, "upper_mark_eV": -3.3}, "Au 5d": {"electrons_per_atom": 9.8, "centre_eV": -4.68, "lower_mark_eV": -6.5, "upper_mark_eV": -3.1}, "Zn 3d": {"electrons_per_atom": 10.0, "centre_eV": -7.75, "lower_mark_eV": -7.9, "upper_mark_eV": -6.8}}, "states_at_the_fermi_level_per_eV_per_atom": 0.24, "mean_states_per_eV_per_atom_in_ranges_from_the_fermi_level": {"−1.5 to 0 eV": 0.27, "−0.3 to 0 eV": 0.24, "0 to 0.3 eV": 0.24, "0 to 1.5 eV": 0.25}, "shares_at_the_fermi_level_percent": {"Au 5d": 11, "Ag 4d": 6, "the rest": 83}, "states_at_the_fermi_level_per_eV_per_atom_of_its_element": {"Ag 4d": 0.04, "Au 5d": 0.058, "Zn 3d": 0.005}}, "ground_state": {"method": "r²SCAN", "program": "our DFT code", "energy_above_hull_meV_per_atom": 29, "magnetic_order": "none"}, "notes_on_the_results": {"notes": ["Within 1.5 eV of the Fermi level the density of states, per eV and atom and averaged over about 0.1 eV, is highest (0.28) at −0.85 eV. Within 1.5 eV of the Fermi level it is lowest (0.23) at the upper end of that range.", "The rest of the states lies in shells that aren't named, such as most elements' outer s, or in no orbital, as between the atoms. At the Fermi level it is so large that the named shells are a poor description. Most metals' empty p shells aren't projected on, so their neighbours' counts and shares take in part of that weight."]}, "run_times": {"this_property": ["Our DFT code, r²SCAN single point with density of states (9 atoms, 500 k-points, 2,592-point k-mesh for the density of states): 55 s on 16 vCPUs (AMD EPYC)."]}}